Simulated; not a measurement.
{"formula": "Ti4NiGa3", "space_group": "Pmm2", "property": "electric field gradients and quadrupole couplings", "method": {"name": "r²SCAN", "program": "our DFT code", "known_error": "In our tests on 74 crystals, none a known magnet or with a U, 83 quadrupole couplings lay typically 10% from the measured ones, but small ones can be far off, and in four salts with nearly degenerate d orbitals Fe's Mössbauer splittings were mostly 1.6 to 3 times too large."}, "notes": ["The gradients are for atoms at rest. Vzz is the tensor's principal value of largest size. A coupling is the size of eQVzz/h, for the isotope's tabulated quadrupole moment Q (Stone, IAEA, INDC(NDS)-0833, 2021). A site's number counts its element's sites in the structure's order.", "The gradient at Ni is less sure than the known error says. In our repeats of gradients over 0.3 × 10²¹ V/m² that passed our other checks, our DFT code's and VASP's sizes differed by over a quarter at 17 of 48 sites of Ni and 12 of 44 of Ir, against 4% of all others.", "The gradients are those of the magnetic state, whose order, uneven filling of the orbitals or slight distortion can give a site a gradient or an asymmetry that the structure's symmetry forbids. Where it makes a site's atoms differ, the largest is given. An NQR line leaves out the hyperfine field of that order, which would split it."], "caution": "Some of these results are doubtful; see the notes after them.", "structure": {"cell": {"a": 3.092, "b": 3.976, "c": 10}, "sites": [["Ti", "1a", 0, 0, 0], ["Ti", "1b", 0, 0.5, 0.3385], ["Ti", "1c", 0.5, 0, 0.5195], ["Ti", "1d", 0.5, 0.5, 0.8251], ["Ni", "1a", 0, 0, 0.7528], ["Ga", "1b", 0, 0.5, 0.6033], ["Ga", "1c", 0.5, 0, 0.251], ["Ga", "1d", 0.5, 0.5, 0.094]], "relaxed_in": "r²SCAN", "starting_structure": "a calculated one from the Alexandria database"}, "values": {"sites": {"Ti1": {"Vzz_1e21_V_per_m2": -2.5, "asymmetry": 0.71, "isotope": "49Ti", "quadrupole_coupling_size_MHz": 14.9, "highest_NQR_line_MHz": 3.03}, "Ti2": {"Vzz_1e21_V_per_m2": -3.0, "asymmetry": 0.53, "isotope": "49Ti", "quadrupole_coupling_size_MHz": 17.9, "highest_NQR_line_MHz": 3.72}, "Ti3": {"Vzz_1e21_V_per_m2": -3.01, "asymmetry": 0.54, "isotope": "49Ti", "quadrupole_coupling_size_MHz": 18.0, "highest_NQR_line_MHz": 3.74}, "Ti4": {"Vzz_1e21_V_per_m2": 1.46, "asymmetry": 0.58, "isotope": "49Ti", "quadrupole_coupling_size_MHz": 8.74, "highest_NQR_line_MHz": 1.81}, "Ni": {"Vzz_1e21_V_per_m2": 3.16, "asymmetry": 0.13, "isotope": "61Ni", "quadrupole_coupling_size_MHz": 12.4, "highest_NQR_line_MHz": 6.21}, "Ga1": {"Vzz_1e21_V_per_m2": 8.7, "asymmetry": 0.11, "Vzz_axis": "along a", "isotope": "69Ga", "quadrupole_coupling_size_MHz": 36.0, "highest_NQR_line_MHz": 18.0}, "Ga2": {"Vzz_1e21_V_per_m2": 5.19, "asymmetry": 0.31, "Vzz_axis": "along a", "isotope": "69Ga", "quadrupole_coupling_size_MHz": 21.5, "highest_NQR_line_MHz": 10.9}, "Ga3": {"Vzz_1e21_V_per_m2": 5.56, "asymmetry": 0.22, "Vzz_axis": "along a", "isotope": "69Ga", "quadrupole_coupling_size_MHz": 23.0, "highest_NQR_line_MHz": 11.6}}}, "ground_state": {"method": "r²SCAN", "program": "our DFT code", "energy_above_hull_meV_per_atom": 96, "magnetic_order": "ferromagnetic", "kind_of_order_is_decided_in_this_method": false}, "notes_on_the_results": {"notes": ["By Löwdin's projections, Ga1's p orbital along the axis of Vzz holds 0.79 electrons, and the two across it 1.01 each on average; Ga2's p orbital along the axis of Vzz holds 0.79 electrons, and the two across it 0.88 each on average; Ga3's p orbital along the axis of Vzz holds 0.80 electrons, and the two across it 0.89 each on average. These counts move charge from anions to cations, so they compare only between sites with like neighbours, and to about 0.03 electron. In our tests such counts followed large changes of a gradient, but not always those of about 10%.", "At Ti1, Ti2, Ti3, Ti4 and Ni, a coarser mesh of k-points may change the gradient by up to a quarter, or by 0.04 × 10²¹ V/m² where it is small.", "The remaining notes are on the crystal's structure and ground state.", "The magnetic order is undecided, since the lowest states are too close to rank with confidence. DFT often gives a metal weak moments that the real one lacks, so this one's may not be real."]}, "run_times": {"this_property": ["Our DFT code, r²SCAN single point with electric field gradients, 2 runs (8 atoms, spin-polarised): 1.7 min (1,560 k-points) and 3.1 min (3,192 k-points) on 16 vCPUs (AMD EPYC).", "Our DFT code, r²SCAN single point (8 atoms, 720 k-points, spin-polarised): 63 s on 16 vCPUs (AMD EPYC).", "Together these used 93 vCPU-minutes."]}}